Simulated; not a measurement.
{"formula": "KAcSeS", "space_group": "R3m", "property": "refractive index and optical absorption", "method": {"name": "r²SCAN+rVV10 by independent particles, moved to HSE06's gap, without excitons, local fields, phonons or spin–orbit coupling", "program": "dft", "known_error": "In our tests on 54 crystals with direct gaps over 1.2 eV, it missed the refractive index measured below the gap by 3% on average, while Abbe numbers were about a quarter too high, and absorption near the edge was often only half the measured."}, "notes": ["The onsets share the error of HSE06's gap. In our tests on 150 semiconductors to which it gave 1 to 4 eV, HSE06 missed the measured gap by 0.3 eV on average, and was up to about 1 eV too narrow in ionic ones.", "Coordinates of k are in the reciprocal axes of the conventional cell.", "The remaining notes are on the crystal's structure and ground state.", "The gap in r²SCAN+rVV10 is typically 20 to 30% too narrow, by our tests.", "With spin–orbit coupling a gap in r²SCAN+rVV10 is usually too narrow, so it needn't be nearer the real one than the gap without."], "caution": "Some of these results are doubtful; see the notes after them.", "structure": {"cell": {"a": 4.48, "c": 22.297}, "sites": [["K", "3a", 0, 0, 0], ["Ac", "3a", 0, 0, 0.4951], ["Se", "3a", 0, 0, 0.2397], ["S", "3a", 0, 0, 0.7595]], "relaxed_in": "r²SCAN+rVV10", "starting_structure": "a calculated one from the Alexandria database"}, "values": {"refractive_index_at_long_wavelengths": 2.12, "electronic_permittivity": 4.51, "refractive_index_at_589_nm": 2.22, "refractive_index_at_589_nm_by_polarisation": {"across c": 2.26, "along c": 2.14}, "birefringence_at_long_wavelengths": 0.097, "birefringence_at_589_nm": 0.12, "abbe_number": 15, "onset_of_direct_absorption_at_1_per_μm_eV": 3.68, "onset_above_band_gap_eV": 0.24, "onset_of_direct_absorption_at_10_per_μm_eV": 3.83, "direct_absorption_at_589_nm_per_μm": 0, "efficiency_of_an_ideal_solar_cell_0.5_μm_thick_by_direct_absorption_percent": 0.6}, "ground_state": {"method": "r²SCAN+rVV10", "program": "dft", "energy_above_hull_meV_per_atom": 3, "magnetic_order": "none"}, "notes_on_the_results": {"notes": ["Every transition is moved up by 0.55 eV, which makes the least direct gap 3.68 eV, as in HSE06. The band gap in HSE06 is 3.45 eV, and without phonons nothing is absorbed between the two.", "The transition across r²SCAN+rVV10's least direct gap, at the zone-boundary point k = (0, 0.5, 1), is allowed: its Kane energy 2|p|²/m is 1.64 eV, as a mean over polarisations (2.5 across c and 0.00 along c). Another strong transition lies only 0.10 eV higher, and isn't counted.", "Some polarisation reaches 1 per μm at 3.68 eV, and at 3.77 eV all of them do, a spread of 0.09 eV. By axis, it is first reached at 3.68 eV across c and 3.77 eV along c.", "Up to 11 eV, the mean ε₂, smoothed by 0.1 eV, has peaks of 4.4 at 4.6 eV, 7.7 at 6.9 eV and 3.8 at 9.6 eV.", "Spin–orbit coupling, which is left out, narrows the least direct gap by 0.15 eV, and may move the onsets by as much."]}, "run_times": {"this_property": ["HSE06 single point with band energies (4 atoms, 75 k-points, bands at 3 k-points): 35 s on 16 vCPUs (Intel Xeon).", "r²SCAN+rVV10 single point with independent-particle optics, 2 runs (4 atoms, 196 k-points): 43 s (1 k-point for the optics, 22 empty bands) and 7.3 min (36 empty bands, k·p interpolation between the k-points) on 4 vCPUs (Intel Xeon).", "Together these used 41 vCPU-minutes."]}}